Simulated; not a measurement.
{"formula": "ScFe5Ga7", "space_group": "Imm2", "property": "Bader charges", "method": {"name": "r²SCAN, with Bader's analysis of the density", "program": "our DFT code", "known_error": "In our tests on over 100 crystals, our DFT code's and VASP's mean charges of an element differed by 0.01 e in the median, and by about 0.3 e at most, in perchlorates, where our DFT code's match a calculation with all the electrons."}, "notes": ["Sites are numbered by element in the order of the structure's list, and are given only where an element's atoms differ by 0.05 e or more.", "A Bader charge is not an oxidation state: in a salt it's usually smaller, and in an alloy it also counts how the atoms share the space.", "Our own script averages the atoms' charges, and gives any maximum of the density on a bond between two like atoms of a non-metal or metalloid to those atoms.", "Electrons between the atoms, as in an electride, count as an atom's unless the density has a maximum there.", "The remaining notes are on the crystal's structure and ground state.", "r²SCAN puts the magnetic metals Cr, Fe and Co too low in energy beside many of their compounds, so one that has been made can seem unstable, most of all where that element is among its competing phases.", "r²SCAN can give a metal moments that are too large, or that the real one lacks, and can choose the wrong order."], "structure": {"cell": {"a": 5.025, "b": 8.567, "c": 8.569}, "sites": [["Sc", "2a", 0, 0, 0], ["Fe", "2b", 0, 0.5, 0.2633], ["Fe", "8e", 0.2479, 0.2505, 0.7543], ["Ga", "2a", 0, 0, 0.3375], ["Ga", "2a", 0, 0, 0.6756], ["Ga", "2b", 0, 0.5, 0.7343], ["Ga", "4d", 0, 0.3012, 0.4978], ["Ga", "4d", 0, 0.3359, 0.0107]], "relaxed_in": "r²SCAN", "starting_structure": "a calculated one from the Alexandria database"}, "values": {"mean_charges_e": {"Sc": 1.54, "Fe": -0.09, "Ga": -0.16}, "charges_of_unlike_sites_e": {"Fe1": -0.02, "Fe2": -0.11, "Ga1": -0.17, "Ga2": -0.14, "Ga3": -0.17, "Ga4": -0.21, "Ga5": -0.1}, "mean_basin_volumes_Å3": {"Sc": 11.5, "Fe": 12.8, "Ga": 15.6}}, "ground_state": {"method": "r²SCAN", "program": "our DFT code", "energy_above_hull_meV_per_atom": 12, "magnetic_order": "ferromagnetic"}, "run_times": {"this_property": ["Our DFT code, r²SCAN single point with Bader charges (13 atoms, 576 k-points, spin-polarised): 58 s on 16 vCPUs (AMD EPYC)."]}}